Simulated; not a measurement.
{"material": "amorphous SiO₂/largely crystalline HfO₂ with an oxide layer of 75% Ti and 25% Eu", "family": "dipole layers between amorphous silica and largely crystalline hafnia", "design": {"dopant": "Eu", "codopant": "Ti", "share": 75}, "added_cations_1e14_per_cm2": {"Eu": 1.81, "Ti": 5.44}, "method": "Learned potentials made this structure. NEP89 quenched the two films, and PET-MAD relaxed them, and then, with every mass set to 25 u, melted the middle of the stack at 5000 K, held it at 3200 K for 4.5 ps, cooled it to 1400 K in 9 ps and then to 100 K, and relaxed it. r²SCAN in VASP at 420 eV (PAW, Γ point, dipole correction) then relaxed it for up to 12 steps, towards 0.12 eV/Å. Atoms tagged 0 stayed where the potentials put them, and those tagged 2 moved as one body. A threshold shift is the vacuum step of a blank, which is the same stack with a layer of HfO₂, less this stack's. The learned potential is poor for open 4f shells, so it melted Y in place of Eu, and only the DFT relaxation tells the two apart. There Eu is trivalent, with its 4f electrons held in the core, so their levels are left out of the gap. Our DFT code has no PAW file of Eu, Gd or Yb with 4f in the core, so VASP calculated these cells. The undoped ones are our DFT code's.", "check_against_measurements": "This method missed its check: for six elements, differences between mean shifts were 0.32 V off, where 0.25 was allowed and predicting no change gives 0.44. That supports a large change's direction, and not its size. The other quantities are unchecked. No measured shift was compared for Eu. Measured with Ti alone, in other stacks: about +0.25 V for 1 nm of its oxide (Maeng et al., Applied Physics Letters 96, 082905, 2010).", "limits": "There is no silicon channel, gate metal or fixed charge, and the layer was put at the interface by hand. The potentials have no explicit long-range electrostatics. PET-MAD's energies favour large dipoles more than r²SCAN's do, so it probably exaggerates differences between layers. The slab's free faces can set its gap. The melt's height is fixed by an assumed volume for each oxide, which the added thickness mostly repeats.", "note": "This is one small glass. Its step scatters from glass to glass by 0.6 to 1.2 V, depending on the layer, so only the mean of many is a prediction. A state's shares are of its weight inside VASP's PAW spheres, and another division would give other shares.", "zero_of_the_shifts": "The blank only adds HfO₂ to HfO₂, which should shift nothing, yet its vacuum step lies 0.26 ± 0.05 V from that of the stack with no layer, for an unknown cause. So the zero of these shifts is unsure by about that much, and those from the blank were mostly more negative than the measured ones. This layer's mean shift is negative from the blank and positive from the stack with no layer, so the calculation doesn't show which way it moves a threshold.", "threshold_shift_of_all_cells_V": {"mean": -0.197, "standard_error": 0.057, "cells": 125, "mean_from_the_stack_with_no_layer": 0.061}, "r2SCAN": {"vacuum_step_hafnia_less_silica_eV": -0.66, "slab_gap_eV": 2.983, "highest_filled_state_shares": {"O": 0.94, "Si": 0.0, "Hf": 0.06, "Ti": 0.0, "Eu": 0.0}, "lowest_empty_state_shares": {"O": 0.1, "Si": 0.0, "Hf": 0.05, "Ti": 0.86, "Eu": 0.0}, "threshold_shift_V": -1.201, "largest_force_left_eV_per_angstrom": 0.088, "dopants": {"Eu": {"effective_coordination_number": 5.52, "oxygen_bond_angstrom": 2.332, "share_of_its_oxygens_on_Si": 0.33, "share_of_its_oxygens_on_Hf": 0.58}, "Ti": {"effective_coordination_number": 4.59, "oxygen_bond_angstrom": 1.893, "share_of_its_oxygens_on_Si": 0.21, "share_of_its_oxygens_on_Hf": 0.66}}, "Si_O_Si_bridges": 42, "oxygens_on_one_Si": 11, "O_O_bonds": 0}, "structure_from_the_learned_potentials": {"cell_angstrom": [10.5, 10.5, 29.0], "elements": "O O O O Si O Si O O O O O Si O O Si Si Si O Si Si O O O Si O Si O O Si O O O Si O O O O O Si Si O O Si O O O O O Si Si O O O O O O Si Si O Si O O O Si Si O O Si O O Si O Hf Hf O O O O O O O O O O O O Hf O O Hf Hf O O O Hf Hf O O Hf O Hf Hf O Hf Hf Hf Hf O O Hf O Hf O O O O O O O O O O Hf O O O O Hf Hf Hf Hf O O O O Hf O Hf O O Hf O O Ti Ti O O Ti Ti O O O O O O O O O O Eu O O Ti Ti O Eu", "tags": "01001111001000010100011011110001001000001110110010001011111100011010110121211222221112211222122211121112112111222212111121112122211212222221211111111111111111111111111", "positions_angstrom": [[7.958, 3.794, 7.633], [6.298, 8.849, 10.082], [5.118, 6.359, 5.333], [9.864, 5.05, 6.082], [3.056, 9.334, 9.612], [0.244, 4.142, 12.409], [3.631, 6.624, 11.22], [5.277, 9.473, 12.534], [9.252, 0.925, 7.784], [0.346, 1.408, 5.651], [4.602, 8.292, 14.954], [6.62, 9.999, 7.647], [1.799, 3.466, 8.595], [5.679, 4.941, 7.422], [5.818, 0.955, 5.474], [1.281, 8.803, 13.424], [1.825, 1.175, 6.329], [6.599, 9.058, 11.679], [1.164, 7.209, 6.54], [4.845, 2.131, 6.025], [5.746, 4.946, 5.789], [6.267, 3.693, 9.704], [4.822, 3.702, 12.032], [1.703, 10.051, 6.334], [0.925, 0.232, 11.207], [7.048, 7.674, 12.354], [7.85, 6.386, 11.8], [6.904, 5.06, 11.871], [5.318, 7.782, 7.663], [0.31, 5.913, 7.114], [3.46, 8.271, 5.988], [4.676, 2.562, 14.582], [8.858, 8.914, 8.813], [5.643, 9.071, 8.596], [0.926, 7.204, 13.45], [2.117, 8.838, 8.413], [7.311, 4.863, 5.324], [4.976, 3.59, 5.273], [1.847, 2.175, 7.617], [2.095, 8.552, 6.815], [9.344, 7.416, 9.442], [2.823, 9.171, 13.238], [7.763, 0.866, 9.828], [9.296, 1.217, 6.155], [9.164, 6.237, 12.707], [2.265, 3.426, 10.031], [4.357, 10.012, 8.914], [9.771, 6.56, 8.139], [8.095, 6.682, 10.197], [6.4, 3.652, 8.106], [5.002, 7.804, 6.063], [8.697, 2.614, 5.579], [0.041, 7.17, 10.533], [8.28, 0.032, 5.605], [10.319, 0.23, 10.034], [6.841, 1.894, 12.526], [4.737, 5.768, 10.401], [9.005, 0.042, 9.102], [7.823, 1.22, 11.416], [0.781, 9.311, 14.884], [6.719, 10.214, 6.01], [3.318, 1.574, 5.751], [5.481, 2.404, 7.535], [1.077, 1.586, 12.08], [10.384, 2.585, 12.563], [8.514, 4.124, 6.136], [2.35, 10.424, 10.535], [6.064, 8.851, 5.385], [5.633, 4.527, 10.942], [7.784, 10.155, 11.997], [1.253, 4.799, 7.846], [4.28, 8.492, 13.358], [6.19, 2.411, 21.904], [9.989, 9.4, 19.108], [7.654, 2.408, 23.296], [8.838, 10.391, 15.187], [10.202, 2.958, 17.765], [0.936, 5.911, 21.907], [0.937, 9.416, 21.903], [0.939, 2.414, 21.913], [8.912, 9.424, 21.706], [3.7, 7.665, 23.662], [6.223, 0.366, 17.682], [9.144, 2.14, 11.597], [5.71, 5.976, 17.392], [6.507, 4.156, 23.726], [3.664, 9.425, 21.707], [8.56, 4.012, 16.348], [9.315, 7.575, 17.511], [3.699, 4.163, 23.673], [5.076, 7.659, 22.197], [7.659, 5.908, 23.295], [8.178, 1.937, 16.521], [1.262, 7.664, 23.715], [8.915, 2.412, 21.714], [5.07, 0.661, 22.196], [7.731, 1.482, 14.343], [1.736, 6.864, 16.327], [4.198, 7.022, 12.698], [10.321, 0.664, 22.198], [2.368, 0.994, 19.56], [6.201, 9.316, 19.058], [3.184, 9.709, 19.679], [6.512, 7.659, 23.722], [5.196, 6.039, 19.3], [4.976, 9.912, 16.22], [7.659, 9.413, 23.292], [3.91, 2.418, 19.408], [10.334, 0.619, 20.067], [3.385, 0.42, 15.759], [2.409, 5.911, 23.292], [6.186, 9.41, 21.907], [2.407, 2.412, 23.301], [8.946, 4.163, 23.67], [10.122, 4.122, 20.164], [1.255, 0.661, 23.725], [4.969, 4.139, 19.973], [8.182, 4.952, 18.069], [1.576, 8.79, 18.789], [2.175, 3.41, 18.851], [8.946, 0.66, 23.671], [10.137, 7.614, 20.081], [4.348, 2.29, 17.53], [9.272, 5.872, 19.515], [6.504, 0.661, 23.721], [8.045, 6.039, 15.734], [3.697, 0.664, 23.669], [1.258, 4.165, 23.727], [10.324, 7.664, 22.194], [0.51, 2.438, 19.482], [0.234, 0.604, 15.58], [10.323, 4.161, 22.201], [4.902, 7.928, 20.088], [8.914, 5.914, 21.71], [8.951, 7.665, 23.663], [3.666, 5.909, 21.71], [2.408, 9.416, 23.291], [3.664, 2.416, 21.715], [5.071, 4.158, 22.201], [7.41, 3.466, 14.685], [6.188, 5.907, 21.91], [1.265, 4.082, 16.981], [4.936, 0.472, 20.013], [6.664, 8.536, 17.064], [0.469, 6.0, 11.964], [1.712, 7.014, 18.112], [0.479, 9.558, 12.249], [7.208, 7.0, 19.286], [5.685, 3.778, 13.686], [7.506, 6.886, 17.288], [5.223, 5.233, 14.467], [2.215, 5.914, 11.443], [6.439, 0.295, 15.216], [3.041, 4.241, 16.13], [8.101, 9.904, 18.843], [3.348, 6.357, 18.427], [9.893, 1.984, 14.063], [4.267, 9.264, 18.056], [10.318, 4.736, 15.708], [0.555, 5.634, 18.365], [4.062, 6.164, 15.948], [1.506, 2.198, 16.004], [3.48, 8.028, 10.437], [7.936, 0.17, 16.932], [3.502, 2.276, 15.911], [10.093, 10.498, 17.353], [10.068, 6.925, 15.343]]}, "structure_after_r2SCAN": {"cell_angstrom": [10.5, 10.5, 29.0], "elements": "O O O O Si O Si O O O O O Si O O Si Si Si O Si Si O O O Si O Si O O Si O O O Si O O O O O Si Si O O Si O O O O O Si Si O O O O O O Si Si O Si O O O Si Si O O Si O O Si O Hf Hf O O O O O O O O O O O O Hf O O Hf Hf O O O Hf Hf O O Hf O Hf Hf O Hf Hf Hf Hf O O Hf O Hf O O O O O O O O O O Hf O O O O Hf Hf Hf Hf O O O O Hf O Hf O O Hf O O Ti Ti O O Ti Ti O O O O O O O O O O Eu O O Ti Ti O Eu", "tags": "01001111001000010100011011110001001000001110110010001011111100011010110121211222221112211222122211121112112111222212111121112122211212222221211111111111111111111111111", "positions_angstrom": [[7.958, 3.794, 7.633], [6.305, 8.838, 10.067], [5.118, 6.359, 5.333], [9.864, 5.05, 6.082], [3.04, 9.363, 9.61], [0.18, 4.148, 12.406], [3.598, 6.625, 11.168], [5.227, 9.48, 12.47], [9.252, 0.925, 7.784], [0.346, 1.408, 5.651], [4.492, 8.312, 14.868], [6.62, 9.999, 7.647], [1.799, 3.466, 8.595], [5.679, 4.941, 7.422], [5.818, 0.955, 5.474], [1.223, 8.815, 13.368], [1.825, 1.175, 6.329], [6.575, 9.074, 11.662], [1.164, 7.209, 6.54], [4.845, 2.131, 6.025], [5.746, 4.946, 5.789], [6.267, 3.703, 9.699], [4.741, 3.735, 11.962], [1.703, 10.051, 6.334], [0.879, 0.249, 11.185], [7.03, 7.697, 12.348], [7.823, 6.4, 11.799], [6.86, 5.087, 11.847], [5.318, 7.782, 7.663], [0.31, 5.913, 7.114], [3.46, 8.271, 5.988], [4.611, 2.548, 14.533], [8.858, 8.914, 8.813], [5.643, 9.071, 8.596], [0.922, 7.206, 13.379], [2.117, 8.838, 8.413], [7.311, 4.863, 5.324], [4.976, 3.59, 5.273], [1.847, 2.175, 7.617], [2.095, 8.552, 6.815], [9.336, 7.419, 9.437], [2.757, 9.193, 13.143], [7.707, 0.865, 9.776], [9.296, 1.217, 6.155], [9.132, 6.265, 12.724], [2.197, 3.4, 10.05], [4.357, 10.012, 8.914], [9.771, 6.56, 8.139], [8.096, 6.678, 10.199], [6.4, 3.652, 8.106], [5.002, 7.804, 6.063], [8.697, 2.614, 5.579], [0.029, 7.19, 10.532], [8.28, 0.032, 5.605], [10.272, 0.264, 10.022], [6.734, 1.89, 12.435], [4.723, 5.798, 10.34], [8.973, 0.044, 9.091], [7.754, 1.248, 11.355], [0.676, 9.338, 14.803], [6.719, 10.214, 6.01], [3.318, 1.574, 5.751], [5.481, 2.404, 7.535], [0.98, 1.591, 12.081], [10.277, 2.593, 12.535], [8.514, 4.124, 6.136], [2.308, 10.461, 10.504], [6.064, 8.851, 5.385], [5.6, 4.552, 10.908], [7.752, 10.184, 11.964], [1.253, 4.799, 7.846], [4.208, 8.51, 13.278], [5.85, 2.383, 21.749], [9.726, 9.359, 18.992], [7.314, 2.38, 23.141], [8.691, 10.374, 15.089], [9.97, 2.931, 17.608], [0.597, 5.883, 21.752], [0.597, 9.387, 21.748], [0.6, 2.386, 21.758], [8.572, 9.396, 21.551], [3.361, 7.637, 23.508], [5.995, 0.36, 17.578], [9.054, 2.204, 11.524], [5.491, 5.876, 17.326], [6.167, 4.128, 23.571], [3.324, 9.397, 21.552], [8.397, 3.978, 16.242], [9.042, 7.596, 17.402], [3.359, 4.135, 23.518], [4.737, 7.631, 22.042], [7.319, 5.88, 23.14], [7.963, 1.903, 16.408], [0.922, 7.636, 23.561], [8.575, 2.384, 21.559], [4.731, 0.633, 22.041], [7.574, 1.439, 14.274], [1.521, 6.881, 16.231], [4.149, 7.024, 12.647], [9.981, 0.636, 22.043], [2.072, 0.973, 19.402], [5.924, 9.342, 18.965], [2.894, 9.702, 19.529], [6.172, 7.631, 23.567], [4.979, 5.993, 19.21], [4.782, 9.916, 16.132], [7.319, 9.384, 23.138], [3.617, 2.4, 19.292], [10.027, 0.6, 19.93], [3.232, 0.424, 15.557], [2.069, 5.883, 23.138], [5.846, 9.382, 21.752], [2.068, 2.384, 23.146], [8.607, 4.135, 23.515], [9.836, 4.079, 20.013], [0.915, 0.633, 23.57], [4.666, 4.102, 19.855], [7.979, 4.912, 17.93], [1.307, 8.754, 18.704], [1.902, 3.385, 18.732], [8.606, 0.632, 23.516], [9.853, 7.576, 19.951], [4.107, 2.26, 17.429], [9.005, 5.837, 19.394], [6.164, 0.633, 23.567], [7.83, 5.983, 15.637], [3.357, 0.636, 23.514], [0.918, 4.137, 23.572], [9.984, 7.636, 22.039], [0.233, 2.4, 19.346], [0.065, 0.585, 15.516], [9.983, 4.132, 22.047], [4.658, 7.906, 19.93], [8.574, 5.886, 21.555], [8.611, 7.637, 23.508], [3.326, 5.881, 21.555], [2.068, 9.388, 23.136], [3.324, 2.388, 21.56], [4.731, 4.129, 22.046], [7.302, 3.437, 14.566], [5.848, 5.879, 21.756], [1.063, 4.043, 16.867], [4.633, 0.463, 19.884], [6.354, 8.477, 17.036], [0.46, 5.988, 11.933], [1.481, 6.974, 18.022], [0.417, 9.551, 12.184], [6.992, 6.868, 19.199], [5.59, 3.788, 13.634], [7.262, 6.828, 17.191], [5.14, 5.259, 14.403], [2.195, 5.882, 11.373], [6.303, 0.218, 15.134], [2.804, 4.218, 15.954], [7.838, 9.851, 18.73], [3.127, 6.31, 18.329], [9.735, 1.965, 14.003], [3.991, 9.306, 17.923], [10.139, 4.717, 15.596], [0.302, 5.602, 18.222], [3.852, 6.186, 15.853], [1.322, 2.159, 15.936], [3.446, 8.049, 10.425], [7.728, 0.131, 16.832], [3.326, 2.27, 15.783], [9.897, 10.458, 17.266], [9.848, 6.926, 15.2]]}, "run_times": ["melt and quench of 2 cells with the learned potential PET-MAD, 64 runs (167 atoms): 2,162 to 5,588 s each on 4 vCPUs (AMD EPYC, Intel Xeon).", "r²SCAN relaxation in VASP, 128 runs (167 atoms): 905 to 18,581 s each on 16 vCPUs (AMD EPYC, Intel Xeon).", "HSE06 single point in VASP, 4 runs (167 atoms): 1,545 to 2,309 s each on 16 vCPUs (AMD EPYC)."]}